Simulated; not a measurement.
{"formula": "Ge2As2Se5", "space_group": "P-3m1", "property": "dielectric response", "method": {"name": "r²SCAN perturbation theory for the field, and r²SCAN+rVV10 finite displacements for the vibrations, at 0 K", "program": "dft", "known_error": "In our tests against measurements, in r²SCAN, electronic permittivities of main-group and closed-shell compounds were typically 4% too high (65 crystals)."}, "notes": ["In our tests on crystals that have gaps under 1.5 eV and no Pb or Bi, the electronic permittivity was up to 40% off.", "The indices and the reflectance, at normal incidence, hold well below the gap and above the vibrations, and the polarisability is by Clausius and Mossotti's relation. A single permittivity is a mean over directions, and the single index and the reflectance follow from the mean electronic permittivity. The principal indices are listed lowest first, and the birefringence is their spread.", "Tensors have x along a and y in the plane of a and b, and a Born tensor is that of the atom at its site's listed position, with a row for each direction of the field. An element's sites are numbered in the structure's order.", "The listed frequencies are harmonic, at Γ and transverse, with each degenerate set given once, and a negative one is imaginary. Stability away from Γ wasn't calculated."], "caution": "Some of these results are doubtful; see the notes after them.", "structure": {"cell": {"a": 3.849, "c": 15.819}, "sites": [["Ge", "2d", "1/3", "2/3", 0.1059], ["As", "2c", 0, 0, 0.3195], ["Se", "1a", 0, 0, 0], ["Se", "2d", "1/3", "2/3", 0.408], ["Se", "2d", "1/3", "2/3", 0.7919]], "relaxed_in": "r²SCAN+rVV10", "starting_structure": "a calculated one from the Alexandria database"}, "values": {"static_permittivity": null, "electronic_permittivity": 36.5, "ionic_permittivity": null, "refractive_index": 6.04, "principal_refractive_indices": [4.726, 6.606, 6.606], "birefringence": 1.88, "reflectance_below_the_gap": 0.513, "electronic_polarisability_Å3_per_formula_unit": 44.7, "static_permittivity_tensor": null, "electronic_permittivity_tensor": [[43.6, 0, 0], [0, 43.6, 0], [0, 0, 22.3]], "born_charges_e": [{"site": "Ge", "mean": 5.72, "tensor": [[6.72, 0, 0], [0, 6.72, 0], [0, 0, 3.72]]}, {"site": "As", "mean": 7.72, "tensor": [[10.14, 0, 0], [0, 10.14, 0], [0, 0, 2.89]]}, {"site": "Se1", "mean": -5.79, "tensor": [[-6.81, 0, 0], [0, -6.81, 0], [0, 0, -3.74]]}, {"site": "Se2", "mean": -4.99, "tensor": [[-7.05, 0, 0], [0, -7.05, 0], [0, 0, -0.87]]}, {"site": "Se3", "mean": -5.56, "tensor": [[-6.4, 0, 0], [0, -6.4, 0], [0, 0, -3.87]]}], "infrared_active_frequencies_cm-1": [-78, 63, 95, 130, 143, 143, 164, 230], "permittivity_that_each_adds": null, "other_optical_frequencies_cm-1": [23, 59, 90, 96, 140, 146, 200, 234], "highest_polar_longitudinal_frequency_cm-1": 232}, "ground_state": {"method": "r²SCAN+rVV10", "program": "dft", "energy_above_hull_meV_per_atom": 98, "magnetic_order": "none"}, "notes_on_the_results": {"notes": ["The least direct gap is only 0.57 eV in r²SCAN, whose gaps are usually too narrow, so the electronic permittivity and the figures that follow from it may be too large. In our tests r²SCAN's ε∞ was 7% above measurement in GaAs, but 29% in Cu₂O, whose band edge has d states.", "The static permittivity is too unsure to count as a result. A vibration at Γ is imaginary, at 78i cm⁻¹, so in r²SCAN+rVV10 the crystal would distort, unless zero-point motion or heat holds it. The ions' response holds only at a minimum. Moving the atoms along the vibration at 78i cm⁻¹ would lower the space group to Cm or C2, or further, depending on how its components are combined. From the electrons and the real vibrations alone, the static permittivity would be 45.2 in the plane of a and b and 36.7 along c, with a mean of 42.4.", "The lowest optical vibration's kinetic energy is 43% Se, 36% As and 21% Ge, and the highest one's 61% As and 38% Se.", "By site, the lowest vibration's kinetic energy is 36% As, 21% Ge, 17% Se3, 14% Se1 and 12% Se2.", "The structure's symmetry forbids piezoelectricity.", "The remaining notes are on the crystal's structure and ground state.", "At its size, the gap in r²SCAN+rVV10 is typically 20 to 40% too narrow, by our tests, and can be under half the real one."]}, "run_times": {"this_property": ["r²SCAN+rVV10 finite-difference Γ-point phonons with their ground state (9 atoms, 225 k-points): 78 s on 16 vCPUs (AMD EPYC).", "r²SCAN DFPT permittivity and Born charges with their ground state (9 atoms, 225 k-points, 900-point k-mesh for the density and further k-points of its own for the field's response): 1.8 min on 16 vCPUs (AMD EPYC).", "Together these used 49 vCPU-minutes."]}}